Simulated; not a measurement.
{"formula": "Sr3Mn2Cu2As4", "space_group": "P-3m1", "property": "Bader charges", "method": {"name": "r²SCAN, with Bader's analysis of the density", "program": "our DFT code", "known_error": "In our tests on over 100 crystals, our DFT code's and VASP's mean charges of an element differed by 0.01 e in the median, and by about 0.3 e at most, in perchlorates, where our DFT code's match a calculation with all the electrons."}, "notes": ["Sites are numbered by element in the order of the structure's list, and are given only where an element's atoms differ by 0.05 e or more.", "A Bader charge is not an oxidation state: in a salt it's usually smaller, and in an alloy it also counts how the atoms share the space.", "Our own script averages the atoms' charges, and gives any maximum of the density on a bond between two like atoms of a non-metal or metalloid to those atoms.", "The remaining notes are on the crystal's structure and ground state.", "A non-collinear magnetic order, of which none was calculated, may be lower.", "r²SCAN can choose the wrong magnetic order, or give one to a crystal that really has none."], "caution": "The crystal's structure or ground state is in some doubt; see the notes after the results.", "structure": {"cell": {"a": 4.264, "c": 15.852}, "sites": [["Sr", "1a", 0, 0, 0], ["Sr", "2c", 0, 0, 0.2693], ["Mn", "2d", "1/3", "2/3", 0.4468], ["Cu", "2d", "1/3", "2/3", 0.8647], ["As", "2d", "1/3", "2/3", 0.1347], ["As", "2d", "1/3", "2/3", 0.6056]], "relaxed_in": "r²SCAN", "starting_structure": "a calculated one from the Alexandria database"}, "values": {"mean_charges_e": {"Sr": 1.43, "Mn": 0.84, "Cu": -0.12, "As": -1.43}, "charges_of_unlike_sites_e": {"As1": -1.31, "As2": -1.55}, "mean_basin_volumes_Å3": {"Sr": 19.0, "Mn": 15.2, "Cu": 18.2, "As": 31.5}}, "ground_state": {"method": "r²SCAN", "program": "our DFT code", "energy_above_hull_meV_per_atom": 0, "magnetic_order": "antiferromagnetic"}, "notes_on_the_results": {"notes": ["The remaining notes are on the crystal's structure and ground state.", "Calculated moments can open a gap as narrow as this crystal's in one that is really a metal, as r²SCAN's do in TaSe₂, though a real gap may also be wider."]}, "run_times": {"this_property": ["Our DFT code, r²SCAN single point with Bader charges (11 atoms, 288 k-points, spin-polarised): 32 s on 16 vCPUs (AMD EPYC)."]}}